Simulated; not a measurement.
{"formula": "La6Pt13Zn4", "space_group": "Im-3m", "property": "optical response and colour of a metal", "method": {"name": "r²SCAN", "program": "dft", "known_error": "In our tests on 21 metals, its reflectance near 633 nm missed the measured one by 4 percentage points in the median, but by 19 to 28 in copper, TiN and AuAl₂, and in an earlier test by 38 in VN."}, "notes": ["The spectrum is that of independent particles, without local fields or spin–orbit coupling. The free electrons' damping isn't calculated, but taken as 0.1 eV. The transitions between bands are smeared by 0.1 eV, and their lifetimes, which would smooth peaks and dips, are left out.", "A reflectance is a flat surface's at normal incidence, and the colour is that of its mirror reflection in daylight. They and ε are means over polarisations. The film is free-standing and has that mean ε, and the sunlight is AM1.5G. The sphere is far smaller than the wavelength, and a value for a range is a mean over photon energy. The dip is the lowest clear local minimum from 390 to 750 nm, and its place is only rough.", "r²SCAN misplaces the f levels of La, so the transitions from or to them are unreliable.", "The lowest plasmon is taken as the first energy at which ε₁ rises through zero with an ε₂ under 2, or under 5 if that zero is sharp. The strongest peak of energy loss can lie far higher. Over 8 eV ε₁ often grazes zero, so the plasmon can be many eV wide, and another zero could have counted. Its energy hasn't been tested against measurement."], "structure": {"cell": {"a": 9.721}, "sites": [["La", "12e", 0.3036, 0, 0], ["Pt", "2a", 0, 0, 0], ["Pt", "24h", 0, 0.3243, 0.3243], ["Zn", "8c", 0.25, 0.25, 0.25]], "relaxed_in": "r²SCAN", "starting_structure": "a guess, made by putting other elements into another crystal's structure, and relaxing or resizing it with learned potentials"}, "values": {"unscreened_plasma_energy_of_free_electrons_eV": 2.62, "lowest_plasmon_eV": 12.49, "interband_onset_eV": null, "reflectance_percent": {"450 nm": 43, "550 nm": 48, "633 nm": 51, "650 nm": 52}, "permittivity_at_633_nm": {"ε1": 0.28, "ε2": 17}, "dip_in_reflectance": {"wavelength_nm": 420, "reflectance_percent": 42}, "interband_ε2": {"0.5 eV": 62, "0.75 eV": 45, "1 eV": 43, "1.25 eV": 29, "1.5 eV": 25, "2 eV": 17, "3 eV": 13, "5 eV": 9.2}, "colour_CIELAB": {"L*": 75, "a*": 2, "b*": 6, "C*": 6}, "sunlight_absorbed_by_an_opaque_piece_percent": 45, "daylight_through_a_10_nm_film_percent": 29, "absorption_of_a_small_sphere_in_water_um2_per_um3": {"400 to 700 nm": 16, "700 to 1350 nm": 5.1}, "mean_interband_ε2_from_800_to_2500_nm": 40}, "ground_state": {"method": "r²SCAN", "program": "dft", "energy_above_hull_meV_per_atom": 0, "magnetic_order": "none"}, "notes_on_the_results": {"notes": ["The mean ε₁ first rises through zero at 0.36 eV, but with an ε₂ of 74 that is too damped to count as a plasmon. The lowest zero that is sharp, or has little loss, is the plasmon at 12.49 eV.", "The mean ε₂ of the transitions between bands is already over 1 at 0.3 eV, the lowest energy that is looked at, so no onset is given. A clear window, in which it stays under 1 just above the plasmon, is looked for only where the plasmon lies under 5 eV.", "The absorption of a small sphere of it in water has no strong, clear peak between 0.5 and 5 eV, but rises to 55 μm² per μm³ by 5 eV. The sphere's plasmon needs ε₁ near −3.5 and a small ε₂."]}, "run_times": {"this_property": ["r²SCAN single point with independent-particle optics (23 atoms, 5×5×5 k-mesh, 444 bands, k·p interpolation between the k-points): 4.1 min on 4 vCPUs (Intel Xeon)."]}}